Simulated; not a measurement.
{"formula": "BaNbO3", "space_group": "Pm-3m", "property": "phonon spectrum", "method": {"name": "harmonic phonons by finite displacements in r²SCAN", "program": "The DFT code for the forces and phonopy 4.13 for the interpolation, with our own scripts for the force constants and sums", "known_error": "In our tests on crystals that r²SCAN makes metals without moments, the entropy at 298 K was typically 2% from the measured one and at worst 13% too low (13 crystals), the highest optical frequency at Γ, without any longitudinal shift, typically 4% and at worst 14% (14), and the zone's boundary wasn't tested."}, "notes": ["The force constants are from frozen waves at 6 distinct wavevectors, on a superlattice that is at least 14 Å across.", "The electrons are smeared by 0.15 eV, which weakens any anomaly that comes from the Fermi surface.", "The sums over the modes are given whether or not the crystal survives to each temperature, and leave out anharmonicity, thermal expansion and the electrons' part.", "The k-points can move a metal's low modes far: in our tests a denser mesh raised one by half in one metal, and made a large imaginary one real in another.", "An instability that the Fermi surface causes between the calculated wavevectors could be missed, as could a weak one to a uniform strain.", "The Debye temperature is that of a Debye spectrum with the same mean frequency, and can lie far from the usual one, which rests on the sound waves.", "The dispersion's lines are in the reciprocal axes of the conventional cell, and run from Γ up to the wave that doubles the primitive cell. A point with * is interpolated, which is least sure for the lowest branches, and can make a real mode imaginary."], "caution": "Some of these results are doubtful; see the notes after them.", "values": {"has_imaginary_modes": false, "highest_frequency_cm-1": 679, "optical_frequencies_at_gamma_cm-1": [136, 136, 136, 336, 336, 336, 364, 364, 364, 523, 523, 523], "frequencies_at_zone_boundary_cm-1": {"M": [92, 102, 102, 173, 177, 253, 253, 330, 330, 404, 404, 436, 489, 528, 610], "X": [93, 93, 132, 140, 140, 223, 312, 312, 355, 361, 361, 475, 507, 507, 522], "R": [117, 117, 117, 171, 171, 171, 302, 302, 302, 411, 411, 411, 597, 597, 679]}, "dispersion_cm-1": {"(ζ, 0, 0)": {"ζ = 0": [0, 0, 0, 136, 136, 136, 336, 336, 336, 364, 364, 364, 523, 523, 523], "ζ = 1/8*": [37, 37, 67, 137, 137, 152, 333, 333, 339, 361, 361, 379, 521, 521, 530], "ζ = 1/4*": [67, 67, 106, 140, 140, 187, 322, 322, 346, 359, 359, 414, 517, 517, 540], "ζ = 3/8*": [86, 86, 126, 141, 141, 214, 314, 314, 352, 360, 360, 454, 511, 511, 534], "ζ = 1/2": [93, 93, 132, 140, 140, 223, 312, 312, 355, 361, 361, 475, 507, 507, 522]}, "(ζ, ζ, 0)": {"ζ = 0": [0, 0, 0, 136, 136, 136, 336, 336, 336, 364, 364, 364, 523, 523, 523], "ζ = 1/8*": [51, 55, 87, 139, 154, 154, 324, 331, 346, 356, 366, 384, 520, 530, 531], "ζ = 1/4": [83, 84, 113, 149, 190, 200, 284, 326, 338, 367, 379, 425, 507, 541, 555], "ζ = 3/8*": [91, 98, 107, 166, 197, 239, 251, 327, 329, 387, 396, 444, 493, 535, 592], "ζ = 1/2": [92, 102, 102, 173, 177, 253, 253, 330, 330, 404, 404, 436, 489, 528, 610]}, "(ζ, ζ, ζ)": {"ζ = 0": [0, 0, 0, 136, 136, 136, 336, 336, 336, 364, 364, 364, 523, 523, 523], "ζ = 1/8*": [63, 63, 97, 155, 155, 158, 315, 339, 339, 363, 363, 387, 529, 530, 530], "ζ = 1/4*": [95, 95, 105, 191, 191, 222, 261, 319, 319, 383, 383, 425, 548, 548, 568], "ζ = 3/8*": [109, 111, 111, 193, 193, 200, 277, 299, 299, 404, 404, 423, 577, 577, 641], "ζ = 1/2": [117, 117, 117, 171, 171, 171, 302, 302, 302, 411, 411, 411, 597, 597, 679]}}, "density_of_states": {"bin_width_cm-1": 40, "percent_of_modes": [0, 2, 18, 4, 9, 8, 4, 8, 9, 11, 5, 3, 4, 10, 4, 1, 0]}, "mean_frequency_cm-1": 308, "mean_frequency_by_element_cm-1": {"Ba": 106, "Nb": 243, "O": 397}, "debye_temperature_of_the_mean_frequency_K": 591, "widest_gap_cm-1": 14, "branch_groups": [{"branches": 12, "range_cm-1": [0, 475], "kinetic_energy_percent": {"O": 50, "Ba": 25, "Nb": 25}}, {"branches": 3, "range_cm-1": [489, 679], "kinetic_energy_percent": {"O": 99}}], "zero_point_energy_meV_per_atom": 57.3, "vibrational_free_energy_meV_per_atom": {"50 K": 57, "100 K": 55, "200 K": 45, "298 K": 26, "600 K": -68, "1000 K": -251}, "vibrational_entropy_J_per_K_mol_atoms": {"50 K": 1.5, "100 K": 5.6, "200 K": 14.4, "298 K": 21.8, "600 K": 37.4, "1000 K": 49.7}, "isochoric_heat_capacity_J_per_K_mol_atoms": {"50 K": 3.5, "100 K": 8.9, "200 K": 16.6, "298 K": 20.3, "600 K": 23.6, "1000 K": 24.4}, "isochoric_specific_heat_at_298_K_J_per_g_K": 0.364, "mean_on_site_force_constant_N_per_m": {"Ba": 99, "Nb": 373, "O": 164}, "rms_displacement_along_one_axis_at_298_K_Å": {"Ba": 0.075, "Nb": 0.051, "O": 0.074}, "rms_displacement_along_one_axis_at_0_K_Å": {"Ba": 0.035, "Nb": 0.03, "O": 0.055}}, "structure": {"cell": {"a": 4.1}, "sites": [["Ba", "1a", 0, 0, 0], ["Nb", "1b", 0.5, 0.5, 0.5], ["O", "3c", 0, 0.5, 0.5]], "relaxed_in": "r²SCAN", "starting_structure": "a calculated one from the Materials Project"}, "ground_state": {"method": "r²SCAN", "program": "dft", "energy_above_hull_meV_per_atom": 0, "magnetic_order": "none"}, "notes_on_the_results": {"notes": ["The zone's boundary is listed only where a wave doubles the cell. The softest mode there has 100% of its kinetic energy on Ba. Ba moves furthest.", "It's calculated as a metal, without LO–TO splitting, so if the real crystal has a gap, the top of each band of modes may be too low."]}, "run_times": {"this_property": ["r²SCAN single point (5 atoms, 12×12×12 k-mesh): 2 s on 4 vCPUs (AMD EPYC).", "r²SCAN single point, 15 runs: from 8 s (5 atoms, 12×12×12 k-mesh) to 1.9 min (20 atoms, 432 k-points) on 16 vCPUs, summing to 13 min.", "phonopy, phonon spectrum and thermal properties from given force constants (5 atoms): 3 s on 4 vCPUs (AMD EPYC).", "phonopy, phonon density of states from given force constants (5 atoms): 2 s on 4 vCPUs (AMD EPYC).", "phonopy, phonon dispersion from given force constants (5 atoms): 2 s on 4 vCPUs (AMD EPYC).", "Together these used 3.4 vCPU-hours."]}}